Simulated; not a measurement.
{"material": "amorphous Y₀.₇Si₀.₃O₁N₀.₄₃ on InGaAs₂", "family": "amorphous insulators on silicon, germanium and other cubic channels", "design": {"channel": "InGaAs2", "host": "Y", "guest": "Si", "share": 0.3, "nitrogen": 0.3}, "what": "one cell of amorphous Y₀.₇Si₀.₃O₁N₀.₄₃", "formula": "Y31N19O44Si13", "method": "Quenched from the melt with the learned potential PET-MAD, which also gave the vibrations, and relaxed with its cell in r²SCAN (our DFT code). The gap with vibrations is from one snapshot, so its difference from the gap at rest is noisy. A gap is at Γ. It passes over one filled level for every 20 anions, and up to as many empty ones that are spread over fewer than ten atoms. The optical permittivity is from r²SCAN in VASP.", "check_against_measurements": {"summary": "This method failed its check, against internal photoemission from one group on 12 channels and photoemission from seven groups on silicon. Between channels, a change in the insulator's conduction edge over the channel's valence edge was 0.68 eV off (root mean square), where 0.5 was allowed and predicting no change gives 0.70. A change of insulator was 0.69 eV off for electrons, against 0.64, and 0.87 for holes, against 0.92. Without silica, both were about twice as far off as predicting no change. Against internal photoemission, the conduction edges of insulators other than silica lay 0.5 eV too low on silicon, on average, and 0.5 eV too high on germanium. Barriers for holes were 0.7 eV too high on average, and Al₂O₃'s and HfO₂'s on silicon 0.9 to 2.3 eV too high. Nine of the alloy channels weren't compared, SiGe among them. The channel's gap, which the barrier for electrons subtracts, is unchecked, as are the density, the permittivity and the bonds.", "properties": {}}, "caveats": ["By our own rule, a cell is partly crystallised if its cations' strongest Bragg peak is over half a perfect crystal's. Glassy ones have 0.15 to 0.4 of it, and some lie between.", "The hybrid's gaps of these glasses can miss those of real films by about 2 eV either way. Silica's is 9.9 eV against a measured 8.9 (Afanas'ev and Stesmans, 2000)."], "quench_ps": 13.8, "partly_crystallised": false, "density_g_cm3": 4.381, "optical_permittivity_zz": 4.0, "gap_ev": {"r2scan": 2.973, "hse06": 3.786, "dielectric_dependent_pbe0": 4.517, "dielectric_dependent_pbe0_with_vibrations": 4.382}, "cations": {"Si": {"anions_around": 4.0, "median_bond_angstrom": 1.67}, "Y": {"anions_around": 6.194, "median_bond_angstrom": 2.339}}, "largest_force_left_ev_angstrom": 0.02, "structure_from_learned_potential": {"lattice_angstrom": [[11.594, 0.0, 0.0], [0.0, 11.594, 0.0], [0.0, 0.0, 11.594]], "sites_fractional": [["Y", 0.0902, 0.4756, 0.2849], ["Y", 0.249, 0.9899, 0.3648], ["Si", 0.9203, 0.1533, 0.1853], ["Y", 0.5807, 0.8044, 0.8137], ["N", 0.5171, 0.8197, 0.4141], ["Y", 0.8352, 0.8726, 0.0021], ["Y", 0.5504, 0.5735, 0.6303], ["Y", 0.4399, 0.2951, 0.6629], ["N", 0.2316, 0.8232, 0.4699], ["O", 0.891, 0.0455, 0.9258], ["O", 0.2006, 0.5829, 0.1586], ["Y", 0.2556, 0.7251, 0.2866], ["O", 0.0787, 0.2904, 0.6781], ["Y", 0.7157, 0.3288, 0.7251], ["N", 0.8517, 0.2464, 0.5876], ["O", 0.4094, 0.3364, 0.0309], ["O", 0.6685, 0.6714, 0.3445], ["O", 0.2834, 0.2517, 0.5307], ["O", 0.9223, 0.8952, 0.4127], ["Y", 0.5976, 0.0783, 0.5623], ["Y", 0.1671, 0.9715, 0.0037], ["Si", 0.7062, 0.6493, 0.9836], ["N", 0.4766, 0.9637, 0.7234], ["N", 0.8484, 0.194, 0.3043], ["O", 0.4123, 0.5712, 0.9712], ["Y", 0.9283, 0.0712, 0.4814], ["Y", 0.9985, 0.8798, 0.2408], ["Y", 0.7394, 0.8201, 0.4786], ["O", 0.6564, 0.6176, 0.8516], ["Si", 0.8735, 0.545, 0.517], ["Si", 0.5276, 0.691, 0.3438], ["N", 0.5891, 0.264, 0.5038], ["N", 0.4347, 0.0352, 0.4437], ["N", 0.2339, 0.9752, 0.8141], ["N", 0.4442, 0.6731, 0.2255], ["O", 0.4762, 0.601, 0.4457], ["Si", 0.1835, 0.206, 0.1887], ["O", 0.5667, 0.222, 0.2214], ["O", 0.8716, 0.7606, 0.1675], ["Y", 0.797, 0.6025, 0.2244], ["Si", 0.9556, 0.2289, 0.6852], ["O", 0.905, 0.2489, 0.8239], ["N", 0.3989, 0.8308, 0.9198], ["O", 0.6662, 0.7356, 0.6426], ["Si", 0.5545, 0.0609, 0.8185], ["Si", 0.0913, 0.5341, 0.8345], ["O", 0.8637, 0.0234, 0.1542], ["Y", 0.3671, 0.5009, 0.1423], ["O", 0.838, 0.8326, 0.8089], ["N", 0.6117, 0.1669, 0.7397], ["Si", 0.5179, 0.954, 0.3517], ["O", 0.8435, 0.4959, 0.3872], ["O", 0.9843, 0.0878, 0.6852], ["O", 0.2514, 0.1436, 0.0796], ["O", 0.4307, 0.7023, 0.7007], ["Y", 0.3937, 0.8461, 0.5689], ["Y", 0.0433, 0.6709, 0.0777], ["O", 0.2951, 0.2494, 0.7744], ["O", 0.7678, 0.9816, 0.5792], ["O", 0.0599, 0.1295, 0.1973], ["N", 0.1966, 0.8889, 0.2002], ["Y", 0.4416, 0.1492, 0.0939], ["Y", 0.4855, 0.8177, 0.0933], ["Y", 0.5541, 0.4427, 0.9315], ["O", 0.9489, 0.51, 0.145], ["Y", 0.2326, 0.2933, 0.9408], ["Si", 0.9526, 0.167, 0.9341], ["N", 0.2262, 0.5604, 0.4219], ["O", 0.8487, 0.6408, 0.9621], ["O", 0.0942, 0.4261, 0.9258], ["O", 0.1645, 0.3397, 0.154], ["O", 0.6586, 0.9909, 0.3852], ["Y", 0.0774, 0.7111, 0.4851], ["O", 0.6802, 0.5453, 0.0767], ["Si", 0.3743, 0.958, 0.8447], ["Si", 0.1853, 0.2156, 0.432], ["O", 0.3793, 0.4553, 0.5639], ["Y", 0.3156, 0.6692, 0.8498], ["N", 0.5112, 0.979, 0.2053], ["Y", 0.6888, 0.0824, 0.23], ["O", 0.9578, 0.5307, 0.7926], ["N", 0.6564, 0.7806, 0.013], ["N", 0.1214, 0.0936, 0.4791], ["O", 0.1251, 0.6515, 0.9069], ["Y", 0.8148, 0.0076, 0.755], ["O", 0.023, 0.8575, 0.0309], ["O", 0.9118, 0.2314, 0.0584], ["Y", 0.7638, 0.3173, 0.4332], ["O", 0.3961, 0.4247, 0.3267], ["O", 0.7322, 0.3809, 0.9054], ["O", 0.0104, 0.5223, 0.5356], ["N", 0.2631, 0.1857, 0.3069], ["Y", 0.8226, 0.6615, 0.7466], ["O", 0.8746, 0.6863, 0.538], ["N", 0.5457, 0.424, 0.745], ["Si", 0.3626, 0.5111, 0.4341], ["O", 0.1066, 0.3306, 0.4121], ["O", 0.0522, 0.6915, 0.3025], ["Y", 0.1735, 0.427, 0.5788], ["O", 0.0897, 0.1556, 0.9255], ["O", 0.1931, 0.5334, 0.7386], ["N", 0.4499, 0.07, 0.9219], ["Y", 0.4506, 0.2437, 0.3717], ["O", 0.661, 0.9771, 0.8654], ["Y", 0.8924, 0.4356, 0.9717], ["Y", 0.1849, 0.1162, 0.6874], ["O", 0.7727, 0.4963, 0.6047]]}, "structure_after_r2scan": {"lattice_angstrom": [[11.544, -0.186, -0.027], [-0.186, 11.818, 0.275], [-0.027, 0.275, 11.375]], "sites_fractional": [["Y", 0.0927, 0.4816, 0.2895], ["Y", 0.2394, 0.9907, 0.3728], ["Si", 0.9212, 0.1505, 0.1872], ["Y", 0.5877, 0.8035, 0.8094], ["N", 0.4703, 0.811, 0.3914], ["Y", 0.831, 0.8743, 0.0027], ["Y", 0.5545, 0.5715, 0.637], ["Y", 0.4486, 0.2881, 0.6632], ["N", 0.2244, 0.8236, 0.48], ["O", 0.8936, 0.0478, 0.9266], ["O", 0.198, 0.5927, 0.1588], ["Y", 0.2644, 0.7333, 0.2899], ["O", 0.0807, 0.2923, 0.6801], ["Y", 0.7231, 0.3301, 0.732], ["N", 0.8515, 0.2551, 0.5826], ["O", 0.4131, 0.3323, 0.0345], ["O", 0.6673, 0.7052, 0.3374], ["O", 0.2927, 0.2495, 0.5325], ["O", 0.9186, 0.9099, 0.4096], ["Y", 0.5945, 0.0717, 0.5602], ["Y", 0.1627, 0.9809, 0.007], ["Si", 0.7053, 0.6432, 0.9829], ["N", 0.4818, 0.9646, 0.7232], ["N", 0.8479, 0.1899, 0.3054], ["O", 0.3982, 0.554, 0.9562], ["Y", 0.9301, 0.0791, 0.4808], ["Y", 0.001, 0.8699, 0.2474], ["Y", 0.7555, 0.8263, 0.4783], ["O", 0.6533, 0.6153, 0.8497], ["Si", 0.8705, 0.5418, 0.5218], ["Si", 0.5245, 0.6937, 0.3353], ["N", 0.5876, 0.2564, 0.5017], ["N", 0.4313, 0.0277, 0.4405], ["N", 0.2352, 0.9749, 0.8185], ["N", 0.4463, 0.6653, 0.2128], ["O", 0.4937, 0.5922, 0.4405], ["Si", 0.1861, 0.2125, 0.1887], ["O", 0.572, 0.2161, 0.2208], ["O", 0.8731, 0.7566, 0.1691], ["Y", 0.7863, 0.6056, 0.2277], ["Si", 0.9546, 0.2338, 0.6818], ["O", 0.9034, 0.2521, 0.8213], ["N", 0.404, 0.8245, 0.9152], ["O", 0.6699, 0.7367, 0.6358], ["Si", 0.5596, 0.0557, 0.8241], ["Si", 0.0847, 0.5395, 0.8261], ["O", 0.8643, 0.023, 0.1585], ["Y", 0.3588, 0.5032, 0.1397], ["O", 0.8214, 0.8384, 0.8065], ["N", 0.6308, 0.1561, 0.7425], ["Si", 0.505, 0.9473, 0.3453], ["O", 0.8162, 0.5015, 0.3952], ["O", 0.9788, 0.0955, 0.6872], ["O", 0.2499, 0.1522, 0.0787], ["O", 0.4347, 0.6996, 0.6989], ["Y", 0.39, 0.8448, 0.569], ["Y", 0.0387, 0.6747, 0.0751], ["O", 0.2953, 0.2579, 0.7732], ["O", 0.7691, 0.9877, 0.5767], ["O", 0.0613, 0.1361, 0.2025], ["N", 0.1978, 0.8967, 0.2037], ["Y", 0.4417, 0.146, 0.0912], ["Y", 0.4931, 0.8218, 0.0887], ["Y", 0.554, 0.4379, 0.9357], ["O", 0.9446, 0.5134, 0.154], ["Y", 0.2361, 0.3037, 0.9391], ["Si", 0.9543, 0.1696, 0.932], ["N", 0.2381, 0.5615, 0.4235], ["O", 0.8481, 0.6389, 0.9619], ["O", 0.097, 0.4292, 0.917], ["O", 0.1713, 0.3456, 0.1524], ["O", 0.6466, 0.9709, 0.3877], ["Y", 0.0945, 0.6882, 0.5017], ["O", 0.6761, 0.5386, 0.0792], ["Si", 0.3761, 0.9537, 0.8443], ["Si", 0.1921, 0.2156, 0.4348], ["O", 0.3862, 0.4522, 0.5678], ["Y", 0.3123, 0.6722, 0.8465], ["N", 0.5124, 0.981, 0.1969], ["Y", 0.6883, 0.0763, 0.2319], ["O", 0.9487, 0.531, 0.7923], ["N", 0.6583, 0.7695, 0.0136], ["N", 0.1241, 0.0965, 0.4891], ["O", 0.118, 0.6519, 0.9006], ["Y", 0.805, 0.0204, 0.7568], ["O", 0.0218, 0.8591, 0.0309], ["O", 0.9158, 0.23, 0.0561], ["Y", 0.7593, 0.3132, 0.4242], ["O", 0.399, 0.4239, 0.3271], ["O", 0.7343, 0.3769, 0.9163], ["O", 0.0053, 0.5042, 0.52], ["N", 0.266, 0.1858, 0.3082], ["Y", 0.8235, 0.6673, 0.7465], ["O", 0.8887, 0.6808, 0.5418], ["N", 0.5519, 0.4138, 0.7482], ["Si", 0.3729, 0.5088, 0.4332], ["O", 0.1177, 0.3299, 0.4122], ["O", 0.0582, 0.6917, 0.3123], ["Y", 0.1826, 0.4204, 0.5804], ["O", 0.0919, 0.1613, 0.9186], ["O", 0.175, 0.5541, 0.7163], ["N", 0.4488, 0.0652, 0.9207], ["Y", 0.4524, 0.2437, 0.3661], ["O", 0.6591, 0.9714, 0.8834], ["Y", 0.8937, 0.4356, 0.9794], ["Y", 0.1807, 0.1201, 0.6961], ["O", 0.7708, 0.5036, 0.62]]}, "run_times": ["r²SCAN and HSE06 on the channel's crystal in our DFT code (8 atoms): 279 s on 16 vCPUs (AMD EPYC).", "melt, quench and vibrations of the glass with PET-MAD, 6 runs (107 atoms): 1,615 to 1,729 s each on 4 vCPUs (Intel Xeon).", "r²SCAN relaxation of the glass in our DFT code, 6 runs (107 atoms): 178 to 528 s each on 16 vCPUs (AMD EPYC, Intel Xeon).", "levels of the glass in our DFT code, once with HSE06 and twice with dielectric-dependent PBE0, 6 runs (107 atoms): 208 to 391 s each on 16 vCPUs (AMD EPYC, Intel Xeon).", "melt and quench of the insulator on the channel with PET-MAD, 10 runs (245 atoms): 711 to 1,423 s each on 16 vCPUs (Intel Xeon).", "r²SCAN relaxation of the stack in our DFT code, 10 runs (245 atoms): 233 to 902 s each on 16 vCPUs (AMD EPYC, Intel Xeon)."]}